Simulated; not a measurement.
{"formula": "C4H14Br4N2Sn", "space_group": "P2_1/c", "property": "band gap under pressure", "method": {"name": "r²SCAN+rVV10, from cells of slightly less and more volume with the shape and atoms relaxed, at 0 K", "program": "dft", "known_error": "In our tests of r²SCAN on nine mostly stiff crystals without moments, the gap's dE/d ln V was on average 1.0 eV from the measured one and its dE/dP 7 meV per GPa, though a soft crystal's error per GPa can be many times that."}, "notes": ["Its molecules, chains or layers are only weakly bound to one another, so the modulus, and any slope per GPa, is rough.", "The slopes leave out spin–orbit coupling, which can change them.", "The remaining notes are on the crystal's structure and ground state.", "In a crystal of molecules, the gap in r²SCAN+rVV10 was typically 35 to 45% narrower than by G₀W₀ in our tests."], "caution": "Some of these results are doubtful; see the notes after them.", "structure": {"cell": {"a": 6.492, "b": 11.888, "c": 8.13, "beta": 95.46}, "sites": [["N", "4e", 0.2581, 0.078, 0.1687], ["H", "4e", 0.1204, 0.1115, 0.3878], ["H", "4e", 0.1809, 0.2497, 0.1702], ["H", "4e", 0.2163, 0.528, 0.8713], ["H", "4e", 0.3187, 0.2062, 0.0015], ["H", "4e", 0.3921, 0.0858, 0.4142], ["H", "4e", 0.3799, 0.0305, 0.1367], ["H", "4e", 0.4515, 0.22, 0.2022], ["Sn", "2a", 0, 0, 0], ["C", "4e", 0.2453, 0.0604, 0.3474], ["C", "4e", 0.305, 0.1966, 0.1332], ["Br", "4e", 0.1652, 0.6914, 0.5926], ["Br", "4e", 0.2518, 0.0124, 0.7686]], "relaxed_in": "r²SCAN+rVV10", "starting_structure": "a measured one from the Crystallography Open Database"}, "values": {"gap_slope_with_pressure_meV_per_GPa": 59.2, "gap_slope_with_log_volume_eV": -0.68, "least_direct_gap_slope_with_log_volume_eV": -1.1, "hydrostatic_bulk_modulus_GPa": 11.6}, "ground_state": {"method": "r²SCAN+rVV10", "program": "dft", "energy_above_hull_meV_per_atom": 106, "band_gap_eV": 2.98, "band_gap_with_spin_orbit_eV": 2.95, "magnetic_order": "none"}, "notes_on_the_results": {"notes": ["With 2% less and more volume (steps of 0.02 in ln V), and the shape and atoms relaxed, the pressure changes by +0.25 and −0.21 GPa, which is a bulk modulus of 11.6 GPa. Each 1% of volume changes a by 0.17%, b by 0.53% and c by 0.28%, and the angles too.", "The r²SCAN+rVV10 gap changes by +16 meV when squeezed and by −12 meV when stretched, so dE/d ln V is −0.68 eV and dE/dP is 59.2 meV per GPa.", "The least direct gap changes by +24 meV when squeezed and by −20 meV when stretched, so its dE/d ln V is −1.10 eV and its dE/dP is 94.7 meV per GPa.", "A slope of under 1 eV in the volume is within the method's error, so even its sign is unsure."]}, "run_times": {"this_property": ["r²SCAN+rVV10 relaxation in a fixed cell, 9 runs (50 atoms, 72 k-points): from 13 s (3 steps) to 1.9 min (7 steps) on 16 vCPUs, summing to 7.1 min.", "r²SCAN+rVV10 single point with band energies, 3 runs (50 atoms, 18 k-points, bands at 43 k-points): 20 to 24 s each on 16 vCPUs (Intel Xeon), summing to 67 s.", "Together these used 2.2 vCPU-hours."]}}